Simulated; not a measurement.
{"material": "amorphous In₆₁Zn₃₀Sn₉ oxide", "nominal_atomic_percent": {"In": 25.47, "O": 58.25, "Sn": 3.76, "Zn": 12.53}, "how_its_cells_were_made": "The learned potential PET-MAD-S 1.6 cooled 6 melts of about 102 atoms (starting temperature 3100 to 3400 K) at 69 to 640 K/ps, with its pressure corrected to DFT's, to 45% of their starting temperature, and then to 300 K in a few ps. VASP, in r²SCAN+rVV10 without spin, then relaxed each glass's atoms and volume at 0 K. Springs kept the hot anions from pairing. So fast a quench leaves more disorder than a real glass has, and the composition may really crystallise or unmix.", "cell": "Number 4 of 6. One cell's values scatter about the glass's.", "atoms_in_the_cell": {"In": 26, "O": 58, "Sn": 3, "Zn": 13}, "structure": {"method": "A learned potential's quench, last relaxed in r²SCAN+rVV10 by our DFT code.", "cubic_cell_side_angstrom": 11.0, "positions_angstrom": {"In": [[4.49, 2.49, 7.73], [6.89, 3.48, 5.57], [1.1, 3.59, 6.47], [0.2, 9.5, 9.53], [3.62, 10.04, 3.76], [7.44, 5.81, 2.91], [9.6, 4.51, 0.41], [0.53, 10.01, 1.69], [1.64, 7.12, 3.17], [9.86, 5.95, 5.15], [1.61, 1.63, 9.11], [3.98, 2.3, 4.25], [6.96, 7.76, 6.08], [4.9, 9.98, 8.25], [9.02, 4.6, 8.21], [0.99, 1.04, 3.95], [10.43, 0.22, 6.9], [9.16, 8.09, 1.04], [6.31, 9.31, 2.17], [3.73, 5.35, 8.51], [9.45, 9.02, 4.29], [7.7, 9.96, 9.17], [6.98, 6.82, 9.34], [6.83, 2.44, 2.41], [4.47, 5.77, 1.87], [6.67, 0.19, 5.47]], "O": [[2.25, 2.55, 2.74], [3.62, 8.92, 9.55], [5.99, 7.15, 2.19], [5.81, 2.65, 9.53], [2.14, 6.02, 9.67], [1.67, 9.44, 0.05], [0.22, 2.02, 7.5], [2.76, 0.69, 5.05], [10.62, 7.55, 9.22], [9.52, 9.84, 8.16], [10.45, 7.88, 5.77], [5.39, 1.85, 5.86], [0.06, 1.43, 10.59], [7.7, 8.36, 10.56], [8.24, 0.94, 9.85], [5.18, 4.41, 7.08], [10.56, 4.42, 9.58], [1.15, 10.59, 8.04], [7.67, 1.82, 4.28], [8.21, 6.51, 7.49], [2.59, 3.43, 8.31], [7.85, 4.94, 9.98], [5.18, 5.95, 9.85], [6.65, 0.24, 7.68], [6.39, 4.38, 1.63], [7.96, 9.6, 5.7], [3.8, 4.24, 0.55], [4.31, 9.52, 1.66], [6.44, 8.48, 8.08], [9.04, 6.12, 1.55], [0.13, 2.85, 4.58], [9.92, 9.96, 0.21], [5.46, 4.13, 4.23], [7.31, 0.65, 1.32], [2.58, 6.76, 1.29], [3.23, 5.6, 3.58], [4.08, 9.62, 6.41], [8.15, 3.07, 7.15], [2.91, 3.59, 5.49], [5.65, 10.16, 3.99], [8.45, 4.45, 4.34], [5.5, 10.59, 10.25], [10.55, 10.81, 4.92], [10.59, 0.88, 2.2], [2.52, 8.46, 4.43], [8.88, 2.84, 1.53], [0.58, 4.1, 1.25], [3.52, 0.76, 8.26], [10.85, 8.3, 2.6], [2.83, 1.21, 10.97], [2.91, 6.17, 6.75], [8.17, 7.09, 4.44], [2.1, 10.85, 2.6], [10.74, 5.11, 6.94], [0.45, 5.65, 3.92], [5.2, 6.96, 5.46], [4.9, 1.69, 2.49], [8.3, 9.27, 2.51]], "Sn": [[4.15, 5.24, 5.36], [9.27, 0.98, 0.61], [3.59, 10.34, 0.01]], "Zn": [[1.98, 5.0, 0.33], [9.74, 7.9, 7.51], [1.26, 4.12, 3.24], [7.36, 1.93, 8.41], [2.68, 7.65, 10.58], [0.5, 5.91, 8.72], [0.98, 2.15, 1.15], [9.38, 2.74, 3.81], [3.44, 7.89, 6.04], [2.6, 10.82, 6.75], [6.0, 4.3, 10.64], [6.3, 1.22, 10.75], [3.67, 2.48, 1.24]]}}, "density": {"method": "The volume that VASP's r²SCAN+rVV10 gave after the learned potential's quench.", "known_error": "It was 4% from the measured density (root mean square) in 45 oxide glasses and dense films.", "g_per_cm3": 6.39}, "thermal_conductivity": {"method": "Calculated by the harmonic theory of Allen and Feldman, in r²SCAN+rVV10 without spin, by our plane-wave PAW DFT code. That relaxed the cell's atoms again at its volume, to 0.003 eV/Å, and found its force constants by perturbation theory, at 500 eV and Γ. They were interpolated to 4×4×4 wavevectors, with the long-ranged forces of the Born charges. A mode's diffusivity sums its couplings to the others by the heat flux, and we gave that sum's delta function a Gaussian's standard deviation of 0.98 meV, which is four spacings of the lower half of the modes. The modes have Bose–Einstein statistics, and the structure is frozen at every temperature. Anharmonicity, the long free paths of sound waves, any electrons' heat and a film's interfaces are left out.", "known_error": "It usually reads low, and it failed its check on films. For about 55 bulk oxide glasses at room temperature, it gave a median 0.8 of the measured value, and 0.65 to 1.1 for eight in ten. About a quarter of those were measured as diffusivities, which we multiplied by our own heat capacities. For 19 oxide and nitride films the median was 0.8 too, but that range was 0.5 to 1.6, and it predicted the changes between one laboratory's films no better than assuming none. In–Zn and In–Ga–Zn oxides read 0.45 to 0.75, and no oxide of Hf or Zr could be checked. Other temperatures are nearly unchecked, and the cold values can be much lower still, as Si₃N₄'s was at 100 K.", "cautions": ["Some of these results are doubtful; see the notes after them."], "at_300_k_w_per_m_k": 0.715, "along_x_y_and_z_at_300_k_w_per_m_k": [0.71, 0.728, 0.707], "by_temperature_w_per_m_k": {"100 K": 0.428, "150 K": 0.544, "200 K": 0.623, "250 K": 0.678, "300 K": 0.715, "400 K": 0.76, "500 K": 0.784, "600 K": 0.798}, "notes_on_the_results": {"cautions": ["In this cell, some interpolated modes away from Γ are imaginary, and are left out."]}}, "dielectric_response": {"method": "Perturbation theory in r²SCAN+rVV10 by our DFT code, on a shifted 2×2×2 mesh, with the ions' part from the harmonic modes at Γ. One soft mode can dominate that part in a cell.", "known_error": "These weren't themselves checked against measurements. In 356 oxide cells both constants were a median 2% above those of a method in VASP, whose static constant erred by about 25% against measured oxides. That one was 1.6 to 1.8 times too high for five of nine films with much La or Zr, and only 0.4 to 0.6 of the four highest measured constants, those of Nb₂O₅, SrTa₂O₆, LaLuO₃ and a bismuth borate.", "electronic_dielectric_constant": 4.48, "static_dielectric_constant": 16.7, "mean_born_charges_e": {"In": 3.21, "O": -2.11, "Sn": 3.96, "Zn": 2.08}}, "notes_on_the_results": {"remarks": ["2 of the 6 melts showed Bragg peaks at first, and ended amorphous only when cooled again, faster."]}, "run_times": ["r²SCAN+rVV10 relaxation, perturbation theory with a field and Allen–Feldman sums in our DFT code (100 atoms): 620 s on 16 vCPUs (AMD EPYC)."]}